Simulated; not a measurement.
{"formula": "PbPdNpO6", "space_group": "P-31c", "property": "effective masses", "method": {"name": "r²SCAN without spin–orbit coupling or phonons, as the bare bands' conductivity masses, averaged over each edge's carriers at 300 K", "program": "The DFT code and BoltzTraP2 26.3.1"}, "notes": ["A carrier's mass is the harmonic mean over directions.", "The distance to the next band is the least at one k-point, among the states within 0.1 eV of the edge.", "The moments are held in their order, which a real crystal may have lost at 300 K. Another order, even of nearly the same energy, can halve or double a heavy mass.", "In reality an actinide's 5f bands are much changed by spin–orbit coupling and by correlation, which are left out, so the figures for any edge that is made of them are only a rough guide.", "Coordinates of k are in the reciprocal axes of the conventional cell.", "The remaining notes are on the crystal's structure and ground state.", "A partly filled 5f shell has several states in r²SCAN, and a calculation can end in one that is up to 0.1 eV per atom above the lowest, with another gap and another ranking of the magnetic orders.", "The ground state's moments on neptunium are the spins alone, without the orbital moments that spin–orbit coupling brings. The real moments on neptunium, and their order, may be quite different, or they may vanish.", "r²SCAN puts the filled 5f levels of neptunium too high and the empty ones too low, so the real gap may be much wider than r²SCAN's, as it was by 1.5 to 2 eV in our tests of three dioxides.", "r²SCAN can choose the wrong magnetic order, or give one to a crystal that really has none."], "caution": "Some of these results are doubtful; see the notes after them.", "values": {"electron_mass_mₑ": 3.7, "electron_masses_by_direction_mₑ": {"in the ab plane": 2.8, "along c": 9.6}, "electron_density_of_states_mass_mₑ": 5.8, "effective_density_of_conduction_states_at_300_K_per_cm3": 3.5e+20, "conduction_bottom_at": "Γ", "distance_to_the_next_conduction_band_of_its_spin_eV": 0.0, "hole_mass_mₑ": 7.1, "hole_masses_by_direction_mₑ": {"in the ab plane": 13, "along c": 3.8}, "hole_density_of_states_mass_mₑ": 6.7, "effective_density_of_valence_states_at_300_K_per_cm3": 4.4e+20, "valence_top_at": "near k = (0.66, −0.31, 0.46)", "distance_to_the_next_valence_band_of_its_spin_eV": 0.01}, "structure": {"cell": {"a": 5.339, "c": 10.902}, "sites": [["Pb", "2b", 0, 0, 0], ["Pd", "2c", "1/3", "2/3", 0.25], ["Np", "2d", "2/3", "1/3", 0.25], ["O", "12i", 0.0082, 0.3663, 0.1472]], "relaxed_in": "r²SCAN", "starting_structure": "a calculated one from the Alexandria database"}, "ground_state": {"method": "r²SCAN", "program": "dft", "energy_above_hull_meV_per_atom": 45, "magnetic_order": "antiferromagnetic", "kind_of_order_is_decided_in_this_method": false}, "notes_on_the_results": {"notes": ["Two bands of one spin meet at the conduction bottom, to within 5 meV.", "The gap of these bands, 1.36 eV, is well under HSE06's, 2.33, so their edges may be other states than the real ones, or have other shapes.", "The remaining notes are on the crystal's structure and ground state.", "The magnetic order is undecided, since the lowest states are too close to rank with confidence.", "The gap depends on the order: in r²SCAN and on the same k-points, another state, with a net moment of 1.0 μB per formula unit, has a gap that is 0.08 eV narrower."], "on_the_method": {"known_error": "We have no test on magnets or on bands as narrow as its electrons' and holes', whose masses depend strongly on the functional, and whose real carriers often hop as small polarons."}}, "run_times": {"this_property": ["r²SCAN single point with band energies, 7 runs (18 atoms, 196 k-points, spin-polarised): from 47 s (bands at 1 k-point) to 4.1 min (bands at 320 k-points) on 16 vCPUs, summing to 13 min.", "BoltzTraP2, band interpolation and Boltzmann transport (18 atoms, 16 bands, 470 irreducible k-points): 32 s on 4 vCPUs (AMD EPYC).", "Together these used 3.5 vCPU-hours."]}}